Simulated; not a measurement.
{"formula": "Hf2RuPdSb2", "space_group": "I-42d", "property": "Seebeck coefficient against doping and temperature", "of": {"carriers": "electrons"}, "method": {"name": "Boltzmann equation at a constant relaxation time, on HSE06's bands with spin–orbit coupling, as our own script fitted them to its levels and r²SCAN's", "program": "The DFT code and BoltzTraP2 26.3.1", "known_error": "In our tests on 16 doped crystals with gaps under 1 eV in r²SCAN, it missed 66 measured coefficients by 20 μV/K in the median, and nine in ten by under 70."}, "notes": ["BoltzTraP2 interpolated the bands from 256 k-points that symmetry leaves distinct, and misses further points near the edges by about 1 meV.", "In an intermetallic compound of a transition metal, HSE06 can make the gap far too wide.", "Each mass is that of one parabolic band with as many electrons and the same conductivity or Seebeck coefficient. Those are of the electrons alone, and count the undoped crystal's own among them.", "The values without an axis are for grains of all orientations side by side.", "While one sign of carrier conducts, the coefficient depends on how the relaxation time changes with energy, and not on its length. The second set of values has scattering in proportion to the density of states, which in doped crystals missed measurements by more, nearly always falling short, and sometimes had the wrong sign.", "The highest power factor is sought among the dopings of 10¹⁷ to 10²¹ per cm³ that give the coefficient the carriers' own sign, and leave the Fermi level within 0.5 eV of the gap.", "Doping only moves the Fermi level in the static crystal's bands, which is crude at 10²¹ per cm³. Phonon drag and polarons are left out, and whether the crystal can be so doped or so heated isn't calculated."], "caution": "Some of these results are doubtful; see the notes after them.", "structure": {"cell": {"a": 6.305, "c": 12.571}, "sites": [["Hf", "8d", 0.244, 0.25, 0.125], ["Ru", "4a", 0, 0, 0], ["Pd", "4b", 0, 0, 0.5], ["Sb", "8d", 0.7554, 0.25, 0.125]], "relaxed_in": "r²SCAN", "starting_structure": "a calculated one from the Open Quantum Materials Database"}, "values": {"net_doping_per_cm3": [1e+18, 1e+19, 1e+20, 1e+21], "seebeck_coefficient_microvolt_per_K": {"300 K": [-504, -308, -133, -38], "600 K": [-599, -402, -213, -76], "900 K": [-607, -460, -268, -111]}, "seebeck_coefficient_with_scattering_by_density_of_states_microvolt_per_K": {"300 K": [-450, -256, -93, -12], "600 K": [-542, -345, -160, -32], "900 K": [-564, -397, -206, -54]}, "seebeck_coefficient_by_axis_microvolt_per_K": {"a": {"300 K": [-507, -311, -135, -39], "600 K": [-601, -403, -214, -77], "900 K": [-616, -461, -268, -111]}, "c": {"300 K": [-493, -297, -129, -33], "600 K": [-594, -397, -210, -74], "900 K": [-576, -456, -265, -111]}}, "conductivity_over_relaxation_time_1e18_per_ohm_m_s": {"300 K": [0.038, 0.38, 3.5, 28], "600 K": [0.034, 0.34, 3.3, 28], "900 K": [0.033, 0.32, 3.1, 27]}, "conductivity_over_relaxation_time_by_axis_1e18_per_ohm_m_s": {"a": {"300 K": [0.044, 0.43, 4.2, 34], "600 K": [0.04, 0.4, 3.9, 33], "900 K": [0.039, 0.37, 3.7, 32]}, "c": {"300 K": [0.026, 0.26, 2.3, 18], "600 K": [0.022, 0.22, 2.1, 17], "900 K": [0.022, 0.2, 2.0, 17]}}, "undoped_seebeck_coefficient_microvolt_per_K": {"600 K": 179, "900 K": 131}, "undoped_seebeck_coefficient_with_scattering_by_density_of_states_microvolt_per_K": {"600 K": -42, "900 K": -57}, "undoped_seebeck_coefficient_by_axis_microvolt_per_K": {"a": {"600 K": 80, "900 K": 58}, "c": {"600 K": 424, "900 K": 313}}, "undoped_conductivity_over_relaxation_time_1e18_per_ohm_m_s": {"600 K": 0.00016, "900 K": 0.011}, "undoped_conductivity_over_relaxation_time_by_axis_1e18_per_ohm_m_s": {"a": {"600 K": 0.00017, "900 K": 0.012}, "c": {"600 K": 0.00014, "900 K": 0.0097}}, "undoped_carriers_of_each_sign_per_cm3": {"600 K": 2000000000000000.0, "900 K": 1.6e+17}, "fermi_level_above_the_conduction_band_bottom_eV": {"300 K": [-0.09, -0.03, 0.06, 0.28], "600 K": [-0.23, -0.11, 0.02, 0.27], "900 K": [-0.4, -0.22, -0.03, 0.25]}, "conductivity_mass_in_electron_masses": {"300 K": [0.74, 0.75, 0.8, 1.0], "600 K": [0.82, 0.82, 0.85, 1.0], "900 K": [0.89, 0.89, 0.91, 1.1]}, "seebeck_mass_in_electron_masses": {"300 K": [1.1, 1.1, 1.1, 1.3], "600 K": [1.1, 1.1, 1.2, 1.3], "900 K": [1.2, 1.2, 1.2, 1.4]}, "highest_power_factor_over_relaxation_time_1e10_W_per_m_K2_s": {"300 K": 6.3, "600 K": 18, "900 K": 33}, "doping_at_that_power_factor_per_cm3": {"300 K": 1e+20, "600 K": 3e+20, "900 K": 8e+20}, "seebeck_coefficient_at_that_power_factor_microvolt_per_K": {"300 K": -131, "600 K": -130, "900 K": -123}, "gap_of_these_bands_eV": 1.12}, "ground_state": {"method": "r²SCAN", "program": "dft", "energy_above_hull_meV_per_atom": 0, "magnetic_order": "none"}, "notes_on_the_results": {"notes": ["The bands are r²SCAN's, corrected by a fit to HSE06's own levels at 35 k-points. Near the edges the fit misses a point that is left out of it by about 3 meV, on average.", "The bands have a gap of 1.12 eV, against a gap of 0.92 eV in r²SCAN with spin–orbit coupling.", "Within 0.3 eV of their bottom, the conduction bands have minima at a point near k = (0, 0, 0.78) (2 valleys) and at the zone-boundary point k = (0, 0, 1) (one valley, in one spin–orbit branch, 0.05 eV higher). Here k is in the reciprocal axes of the conventional cell. Valleys with a barrier of under 15 meV between them count as one. Where the coupling parts the spins, a valley that is named for a point may lie beside it.", "The undoped crystal's own electrons and holes change the coefficient by 10 μV/K or more up to 10¹⁸ per cm³ at 900 K, and the second set's often at heavier doping and lower temperature too. Those values hang on the gap, and on giving electrons and holes the same relaxation time.", "The undoped values hang on the gap, and the coefficient above all on the assumption that electrons and holes have the same relaxation time. At 600 and 900 K the two sets disagree even in its sign, so the bands alone don't settle it. At 600 K they hold only for a perfect crystal, since a real one's defects can outnumber so few carriers. At 600 K the coefficient can be tens of μV/K off, since the sums count no state over 18 kT from the Fermi level. At 300 K the gap is too wide for the sums to give them.", "The remaining notes are on the crystal's structure and ground state.", "Without spin–orbit coupling, a narrow gap in r²SCAN of a compound of Sb, Te, Hg or Tl can be too wide as well as too narrow."]}, "run_times": {"this_property": ["r²SCAN+SOC single point with band energies, 11 runs (12 atoms, 75 k-points): from 16 s (bands at 6 k-points) to 41 s (bands at 51 k-points) on 16 vCPUs (AMD EPYC), summing to 5.1 min.", "Gaussian-process model of a hybrid's correction to the bands, 3 runs: 2 s each on 4 vCPUs (AMD EPYC), summing to 6 s.", "HSE06+SOC single point with band energies, 5 runs (12 atoms, 16 k-points, bands at 6 k-points, light settings): 66 s to 3.4 min each on 32 vCPUs, summing to 11 min.", "BoltzTraP2, band interpolation and Boltzmann transport (12 atoms, 24 bands, 256 irreducible k-points): 10 s on 4 vCPUs (AMD EPYC).", "BoltzTraP2, band interpolation and search for valleys (12 atoms, 24 bands, 256 irreducible k-points): 8 s on 4 vCPUs (AMD EPYC).", "Together these used 7.5 vCPU-hours."]}}